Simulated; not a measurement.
{"formula": "MgNi6Ge6", "space_group": "P6/mmm", "property": "electric field gradients and quadrupole couplings", "method": {"name": "r²SCAN", "program": "our DFT code", "known_error": "In our tests on 74 crystals, 83 quadrupole couplings of various elements lay typically 10% from the measured ones, and within 25% four times in five, though small ones can be far off."}, "notes": ["The gradients are for atoms at rest. Vzz is the tensor's principal value of largest size. A coupling is the size of eQVzz/h, for the isotope's tabulated quadrupole moment Q (Stone, IAEA, INDC(NDS)-0833, 2021). A site's number counts its element's sites in the structure's order.", "The gradient at Ni is less sure than the known error says. In our repeats of gradients over 0.3 × 10²¹ V/m² that passed our other checks, our DFT code's and VASP's sizes differed by over a quarter at 17 of 48 sites of Ni and 12 of 44 of Ir, against 4% of all others."], "caution": "Some of these results are doubtful; see the notes after them.", "values": {"sites": {"Mg": {"Vzz_1e21_V_per_m2": -0.65, "asymmetry": 0.0, "Vzz_axis": "along c (towards a neighbouring Ge)", "isotope": "25Mg", "quadrupole_coupling_size_MHz": 3.14, "highest_NQR_line_MHz": 0.941}, "Ni": {"Vzz_1e21_V_per_m2": -2.79, "asymmetry": 0.57, "isotope": "61Ni", "quadrupole_coupling_size_MHz": 10.9, "highest_NQR_line_MHz": 5.75}, "Ge1": {"Vzz_1e21_V_per_m2": -13.6, "asymmetry": 0.0, "isotope": "73Ge", "quadrupole_coupling_size_MHz": 64.4, "highest_NQR_line_MHz": 10.7}, "Ge2": {"Vzz_1e21_V_per_m2": -13.1, "asymmetry": 0.0, "isotope": "73Ge", "quadrupole_coupling_size_MHz": 62.0, "highest_NQR_line_MHz": 10.3}, "Ge3": {"Vzz_1e21_V_per_m2": -6.81, "asymmetry": 0.0, "isotope": "73Ge", "quadrupole_coupling_size_MHz": 32.3, "highest_NQR_line_MHz": 5.38}}}, "structure": {"cell": {"a": 5.042, "c": 7.79}, "sites": [["Mg", "1a", 0, 0, 0], ["Ni", "6i", 0.5, 0, 0.2504], ["Ge", "2c", "1/3", "2/3", 0], ["Ge", "2d", "1/3", "2/3", 0.5], ["Ge", "2e", 0, 0, 0.3397]], "relaxed_in": "r²SCAN", "starting_structure": "a calculated one from the Materials Project"}, "ground_state": {"method": "r²SCAN", "program": "our DFT code", "energy_above_hull_meV_per_atom": 74, "magnetic_order": "none"}, "notes_on_the_results": {"notes": ["At Ni, Ge1, Ge2 and Ge3, a coarser mesh of k-points may change the gradient by up to a quarter, or by 0.04 × 10²¹ V/m² where it is small."]}, "run_times": {"this_property": ["Our DFT code, r²SCAN single point with electric field gradients (13 atoms, 1,352 k-points): 11 s on 16 vCPUs (AMD EPYC).", "Our DFT code, r²SCAN single point with electric field gradients (13 atoms, 700 k-points): 23 s on 4 vCPUs (AMD EPYC).", "Together these used 4.5 vCPU-minutes."]}}